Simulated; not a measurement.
{"conductor": "Co (hcp)", "space_group": "P6_3/mmc (194)", "shape": "a free-standing wire along [2-1-10]", "atoms_in_the_bare_cut's_repeat": "Co43", "nominal_diameter_nm_at_PBEsol's_lattice": 1.52, "series": ["The wires of Co (hcp) along [2-1-10]"], "about": "The ballistic conductance counts the channels that are open along the current, with the atoms at rest. It's the most that this perfect periodic structure could pass, with ideal contacts, and isn't a resistivity: a real line conducts far less once it's longer than a mean free path, and roughness can scatter its surface's states most.", "method": "Plane-wave PAW DFT in VASP, in PBEsol, r²SCAN and RPBE, at 450 eV, with the datasets Co, about 11 Å of vacuum and no dipole correction. The structure is PBEsol's, and in r²SCAN and RPBE it's scaled evenly to that method's own bulk volume, without being relaxed again. The self-consistent run, which gives the work function, has a Gaussian smearing of 0.06 eV, and k-points that span 60 Å or more. In its fixed potential we took the bands and their slopes at 78 k-points in PBEsol, on a mesh that is 3 times as fine near the Fermi level. Our own script then continued each level linearly across its cell of that mesh, found the chemical potential at 300 K, and averaged the number of open channels over the electrons' energies. The bulk's values are calculated likewise, along the same direction. The nominal diameter and cross-section are those of a cylinder that holds the conductor's atoms at the bulk's mean volume for an atom. The excess energy is at 0 K, over as much of the bulk crystal as its atoms make. 1 fΩ m² is 10⁻¹⁵ Ω m², and one quantum is 77.5 µS.", "structure_found_by": "Of the round cuts of about this diameter through the crystal, we took the one that breaks the fewest bonds for its girth, by a count of bonds and not by DFT. It keeps PBEsol's bulk lattice along its axis, in the shortest repeat. PBEsol relaxed all its atoms, both as cut and from a shaken start with no symmetry. The shaken one ended no lower, to within 12 meV, so PBEsol then relaxed the other. Longer repeats and other packings weren't searched, so it needn't be the lowest form, and a real wire might reconstruct or break up. PBEsol's relaxation has 0.1 eV of smearing, and k-points that span 40 Å or more. With those it also tried a start with parallel moments and one with mixed signs. As in the bulk, it was relaxed with moments, and the lowest state was kept. The other methods start from its moments. Each method's final run also started from larger moments, whose state is taken, with no further relaxation, if it's over 3 meV lower. Another magnetic order may be lower still.", "tests": "Our sums gave free electrons' exact conductance within 1% in one, two and three dimensions, but they can miscount at a node or a small gap, usually upwards, unless the mesh there is very fine. Several metals' bulk conductances are within about 1% of those that a second code, our DFT code, gave by another method, and CoSi's and CuAl2's within 3%. A finer mesh moved most tested bulks' by at most about 1%. In six wires, of Cu, Ru, Mo, NiAl, CoSi and NbAs, a cutoff of 600 eV, 5 Å more vacuum or denser k-points in the self-consistent run moved r²SCAN's conductance by at most 1.3%, its excess energy by 0.2% and its work function by 0.09 eV (2%). Two other settings matter more. ", "lab_check": "The conductance hasn't been checked against measurements. The work functions missed our check, on 24 clean faces of ten elements, in films of 1.5 nm or more, against Derry, Kern and Worth's recommended values (as arXiv:1902.07811 quotes them). On average r²SCAN's were 0.28 eV (5.9%) off, PBEsol's 0.20 eV (4.2%) and RPBE's 0.41 eV (8.7%), mostly too low, where our mark was 5%. Their changes between faces were 38 to 43% off, against a mark of 35%, though about 89% had the right sign.", "doubts": ["Some of these results are doubtful; see the notes after them."], "results": {"PBEsol": {"ballistic_conductance_along": {"[2-1-10]": {"in_quanta_of_2e2_over_h": 28.5, "per_area_of_the_cross_section_per_fOhm_m2": 1.22, "the_bulk's_per_fOhm_m2": 1.12, "over_the_bulk's": 1.09, "quanta_with_the_chemical_potential_shifted_by_eV": {"-0.2": 26.1, "-0.1": 26.9, "+0.1": 29.1, "+0.2": 31.1}, "percent_in_the_up_spin": 43, "conductivity_over_the_bulk's_if_all_states_had_one_lifetime": 1.08}}, "density_of_states_at_the_chemical_potential_per_eV_and_atom_of_the_conductor": 0.89, "the_bulk's_density_of_states": 0.832, "work_function_eV": 4.79, "excess_energy_eV_per_atom": 0.489, "excess_energy_per_nominal_surface_J_m2": 2.88, "moments_in_the_atoms'_spheres_muB": {"least": 1.51, "most": 1.78, "sum": 70.66}}, "r²SCAN": {"lengths_scaled_by": 1.0093, "ballistic_conductance_along": {"[2-1-10]": {"in_quanta_of_2e2_over_h": 27.2, "per_area_of_the_cross_section_per_fOhm_m2": 1.14, "the_bulk's_per_fOhm_m2": 1.06, "over_the_bulk's": 1.08, "quanta_with_the_chemical_potential_shifted_by_eV": {"-0.2": 24.7, "-0.1": 26.2, "+0.1": 28.1, "+0.2": 29.4}, "percent_in_the_up_spin": 53, "conductivity_over_the_bulk's_if_all_states_had_one_lifetime": 1.09}}, "density_of_states_at_the_chemical_potential_per_eV_and_atom_of_the_conductor": 0.854, "the_bulk's_density_of_states": 0.786, "work_function_eV": 4.65, "excess_energy_eV_per_atom": 0.444, "excess_energy_per_nominal_surface_J_m2": 2.56, "moments_in_the_atoms'_spheres_muB": {"least": 1.78, "most": 1.99, "sum": 79.94}}, "RPBE": {"lengths_scaled_by": 1.0247, "ballistic_conductance_along": {"[2-1-10]": {"in_quanta_of_2e2_over_h": 28.4, "per_area_of_the_cross_section_per_fOhm_m2": 1.16, "the_bulk's_per_fOhm_m2": 1.07, "over_the_bulk's": 1.09, "quanta_with_the_chemical_potential_shifted_by_eV": {"-0.2": 24.9, "-0.1": 26.9, "+0.1": 29.4, "+0.2": 31.1}, "percent_in_the_up_spin": 46, "conductivity_over_the_bulk's_if_all_states_had_one_lifetime": 1.07}}, "density_of_states_at_the_chemical_potential_per_eV_and_atom_of_the_conductor": 1.05, "the_bulk's_density_of_states": 0.903, "work_function_eV": 4.45, "excess_energy_eV_per_atom": 0.385, "excess_energy_per_nominal_surface_J_m2": 2.16, "moments_in_the_atoms'_spheres_muB": {"least": 1.6, "most": 1.83, "sum": 73.67}}}, "agreement_on_the_conductance_per_area": {"[2-1-10]": {"range_across_methods_as_percent_of_their_mean": 7, "it_is": "above the bulk's in every method"}}, "inside_the_wire": {"about": "In PBEsol. The shares of the conductance along [2-1-10] weigh each state by its projections on the atoms' spheres, which favour d orbitals.", "a_bond_joins_atoms_of_the_ideal_cut_within_A": 2.92, "percent_of_the_bulk's_bonds_lost": 14, "mean_change_in_a_bond's_length_percent": -0.8, "widest_distance_across_between_nuclei_A": 14.3, "percent_of_atoms_that_lost_a_bond": 47, "percent_of_the_conductance_on_those": 52}, "structure_in_PBEsol": {"repeat_A": [[2.454, 0.0, 0.0]], "currents'_directions": {"[2-1-10]": [1.0, 0.0, 0.0]}, "atoms_A": [["Co", 0.0, 7.076, 11.085], ["Co", 1.227, 4.963, 11.085], ["Co", 1.227, 6.384, 13.048], ["Co", 1.227, 6.384, 9.123], ["Co", 0.0, 4.272, 13.04], ["Co", 0.0, 4.272, 9.13], ["Co", 1.227, 9.187, 11.085], ["Co", 0.0, 8.491, 13.042], ["Co", 0.0, 8.491, 9.128], ["Co", 0.0, 2.831, 11.085], ["Co", 0.0, 7.089, 15.053], ["Co", 0.0, 7.089, 7.117], ["Co", 1.227, 4.987, 15.043], ["Co", 1.227, 4.987, 7.128], ["Co", 1.227, 2.147, 13.057], ["Co", 1.227, 2.147, 9.114], ["Co", 1.227, 10.605, 13.054], ["Co", 1.227, 10.605, 9.116], ["Co", 1.227, 9.207, 15.034], ["Co", 1.227, 9.207, 7.136], ["Co", 0.0, 11.329, 11.085], ["Co", 0.0, 2.879, 15.026], ["Co", 0.0, 2.879, 7.145], ["Co", 1.227, 0.703, 11.085], ["Co", 1.227, 6.382, 16.979], ["Co", 1.227, 6.382, 5.191], ["Co", 0.0, 4.276, 16.955], ["Co", 0.0, 4.276, 5.215], ["Co", 0.0, 8.487, 16.967], ["Co", 0.0, 8.487, 5.204], ["Co", 0.0, 11.339, 14.996], ["Co", 0.0, 11.339, 7.174], ["Co", 0.0, 0.104, 13.056], ["Co", 0.0, 0.104, 9.114], ["Co", 1.227, 0.793, 15.003], ["Co", 1.227, 0.793, 7.168], ["Co", 0.0, 12.687, 13.042], ["Co", 0.0, 12.687, 9.128], ["Co", 1.227, 2.184, 16.91], ["Co", 1.227, 2.184, 5.261], ["Co", 1.227, 13.36, 11.085], ["Co", 1.227, 10.563, 16.885], ["Co", 1.227, 10.563, 5.285]], "their_moments_muB": [1.55, 1.55, 1.55, 1.55, 1.51, 1.51, 1.54, 1.54, 1.54, 1.6, 1.59, 1.59, 1.6, 1.6, 1.61, 1.61, 1.57, 1.57, 1.62, 1.62, 1.64, 1.6, 1.6, 1.66, 1.67, 1.67, 1.67, 1.67, 1.68, 1.68, 1.7, 1.7, 1.73, 1.73, 1.76, 1.76, 1.77, 1.77, 1.78, 1.78, 1.7, 1.74, 1.74]}, "notes_on_the_results": {"doubts": ["A start with moments didn't settle or gave no result, so a lower magnetic state may be missed."]}, "run_times": ["PBEsol relaxation of a bulk crystal, in VASP, 2 runs (2 atoms): 19 to 57 s each on 16 vCPUs (AMD EPYC).", "PBEsol bands of a bulk crystal, in VASP (2 atoms): 169 s on 16 vCPUs (AMD EPYC).", "r²SCAN relaxation of a bulk crystal, in VASP, 2 runs (2 atoms): 47 to 175 s each on 16 vCPUs (AMD EPYC).", "r²SCAN bands of a bulk crystal, in VASP (2 atoms): 511 s on 16 vCPUs (AMD EPYC).", "RPBE relaxation of a bulk crystal, in VASP, 2 runs (2 atoms): 31 to 58 s each on 16 vCPUs (AMD EPYC).", "RPBE bands of a bulk crystal, in VASP (2 atoms): 154 s on 16 vCPUs (AMD EPYC).", "PBEsol relaxation of a wire, in VASP, 3 runs (43 atoms): 1,506 to 6,959 s each on 32 vCPUs (AMD EPYC, Intel Xeon).", "PBEsol single point of a wire, in VASP, 3 runs (43 atoms): 1,549 to 25,289 s each on 32 vCPUs (AMD EPYC, Intel Xeon).", "single point or bands in VASP, with no result: 34,751 s on 32 vCPUs (AMD EPYC).", "PBEsol bands of a wire, in VASP (43 atoms): 6,985 s on 32 vCPUs (AMD EPYC).", "PBEsol single point of a bulk crystal, in VASP (2 atoms): 246 s on 16 vCPUs (AMD EPYC).", "r²SCAN bands of a wire, in VASP (43 atoms): 13,211 s on 32 vCPUs (AMD EPYC).", "r²SCAN single point of a wire, in VASP (43 atoms): 11,151 s on 32 vCPUs (Intel Xeon).", "r²SCAN single point of a bulk crystal, in VASP (2 atoms): 517 s on 16 vCPUs (AMD EPYC).", "RPBE bands of a wire, in VASP (43 atoms): 10,016 s on 32 vCPUs (AMD EPYC).", "RPBE single point of a wire, in VASP (43 atoms): 2,985 s on 32 vCPUs (AMD EPYC).", "RPBE single point of a bulk crystal, in VASP (2 atoms): 215 s on 16 vCPUs (Intel Xeon)."]}